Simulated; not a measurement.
{"formula": "TaB2", "space_group": "P6/mmm", "property": "the elastic constants, and the bulk, shear and Young's moduli, in HSE06+D3", "method": {"name": "small strains in HSE06, starting from the crystal as relaxed in HSE06+D3", "program": "dft", "run_in": "HSE06+D3", "as_run": ["The DFT code strained the relaxed crystal in HSE06+D3. Its stresses are corrected for a coarse k-mesh by runs of r²SCAN+rVV10. r²SCAN has next to no gap there, so that correction is rough."], "in_general": "The crystal is relaxed in HSE06, with D3 dispersion if its ground state is in HSE06+D3 or has layers, chains or molecules, and strained slightly along each independent direction, in its magnetic order. Each cell's atoms are relaxed on a coarse k-mesh, and r²SCAN's change of stress on a fine one corrects for that, except in magnetic, correlated or nearly gapless insulators. The moduli are Hill's means at 0 K. The DFT code relaxes the crystal and each strained cell's atoms, and gives the stresses. Our own scripts combine them and fit the constants."}, "caution": "Some of these results are doubtful; see the notes after them.", "structure": {"cell": {"a": 3.061, "c": 3.247}, "sites": [["Ta", "1a", 0, 0, 0], ["B", "2d", "1/3", "2/3", 0.5]], "relaxed_in": "HSE06+D3", "starting_structure": "a measured one from the Crystallography Open Database"}, "values": {"bulk_modulus_in_HSE06+D3_in_GPa": 346, "shear_modulus_in_HSE06+D3_in_GPa": 243, "Young's_modulus_in_HSE06+D3_in_GPa": 591}, "notes_on_the_results": {"notes": ["The DFT code strained the relaxed crystal in HSE06+D3. Its stresses are corrected for a coarse k-mesh by runs of r²SCAN+rVV10. r²SCAN has next to no gap there, so that correction is rough.", "Elastic constants in GPa (atoms relaxed under strains of about 2%, x along a and y in the plane of a and b): C₁₁ = 696, C₁₂ = 145, C₁₃ = 228, C₃₃ = 532, C₄₄ = 262.", "A polycrystal, by Hill's mean: bulk modulus 346 GPa, shear modulus 243 GPa, Young's modulus 591 GPa, Poisson's ratio 0.22.", "With 1,331 k-points on the coarse mesh in place of 1,000, the bulk and shear moduli are 346 and 243 GPa, and single strains' stiffnesses move by up to 1%.", "Held at the hybrid's lattice and not its own, and with its atoms relaxed, r²SCAN+rVV10 gives a bulk modulus of 365 GPa and a shear modulus of 237 GPa."], "on_the_method": {"caveats": ["With 1,331 k-points on the coarse mesh in place of 1,000, the bulk and shear moduli are 346 and 243 GPa, and single strains' stiffnesses move by up to 1%."]}}, "run_times": {"this_calculation": ["r²SCAN+rVV10 relaxation in a fixed cell for the elastic constants, 5 runs (3 atoms, 13,248 k-points): from 3 s (1 step) to 55 s (3 steps) on 16 vCPUs (Intel Xeon), summing to 1.8 min.", "HSE06+D3 relaxation in a fixed cell for the elastic constants, 4 runs (3 atoms, 10×10×10 k-mesh): from 16 s (1 step) to 2.8 min (3 steps) on 16 vCPUs, summing to 4.6 min.", "r²SCAN+rVV10 single point for the elastic constants, 10 runs (3 atoms): from 2 s (10×10×10 k-mesh) to 8 s (13,248 k-points) on 4 vCPUs (Intel Xeon), summing to 44 s.", "r²SCAN+rVV10 single point for the elastic constants, 2 runs (3 atoms, 13,248 k-points): 5 to 17 s each on 16 vCPUs (Intel Xeon).", "HSE06+D3 single point for the elastic constants, 4 runs (3 atoms, 11×11×11 k-mesh): 21 to 78 s each on 16 vCPUs (Intel Xeon), summing to 3.1 min.", "Together these used 2.7 vCPU-hours."]}}